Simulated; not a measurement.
{"formula": "Ag3Sn", "space_group": "I4/mmm", "property": "electron–phonon coupling and superconductivity", "method": {"name": "Harmonic phonons and their coupling to the electrons by linear response in PBEsol, with spin–orbit coupling, and then the isotropic Eliashberg equations, with an assumed μ* of 0.13, the conventional value (arXiv:cond-mat/9604124), which we take at the phonons' root mean square energy", "program": "dft", "known_error": "In our tests on 11 heavy superconductors it gave 0.4 to 3.4 times the measured transition temperatures, and typically 0.8 times."}, "notes": ["The mesh of phonons stands for a supercell 12 Å wide. The electrons' smearing of 0.4 eV, with which the phonons were calculated, can hide a weak charge-density wave. For the sums over the Fermi surface, the phonons and their coupling were interpolated onto a much denser mesh.", "The anisotropic transition temperature is from equations that let the gap vary over the Fermi surface, and follow the density of states away from the Fermi level.", "A transition temperature of zero means that none was found down to 0.1 K.", "It's in PBEsol since we don't run r²SCAN's linear response with spin–orbit coupling.", "The remaining notes are on the crystal's structure and ground state.", "r²SCAN puts grey tin, the reference for Sn, about 0.1 eV per atom too far below white tin, the metal (against the real difference in Mehl et al., arXiv:2010.07168). So a metal's formation energy can be about 0.1 eV too high for each Sn atom, as our fit to measured intermetallics also finds, with a wide scatter. That changes its energy above the hull only where elemental Sn is a competing phase."], "caution": "Some of these results are doubtful; see the notes after them.", "structure": {"cell": {"a": 4.24, "c": 8.396}, "sites": [["Ag", "2a", 0, 0, 0], ["Ag", "4d", 0, 0.5, 0.25], ["Sn", "2b", 0, 0, 0.5]], "relaxed_in": "r²SCAN", "starting_structure": "a calculated one from the Alexandria database"}, "values": {"electron_phonon_coupling_lambda": 0.37, "lambda_by_the_element_that_moves": {"Ag": 0.28, "Sn": 0.09}, "three_lowest_branches_share_of_lambda_percent": 40, "most_strongly_coupled_share_of_the_zone_that_gives_half_of_lambda_percent": 41, "superconducting_temperature_K": 0.0, "superconducting_temperature_at_other_mu_star_K": {"0.10": 0.24, "0.16": 0}, "superconducting_temperature_anisotropic_K": 0.1, "sommerfeld_coefficient_with_phonon_enhancement_mJ_per_K2_per_mol_of_formula_units": 4.2, "states_of_both_spins_at_fermi_level_per_eV_per_atom": 0.33, "plasma_energy_eV": 6.9, "root_mean_square_fermi_speed_1e6_m_per_s": 1.0, "coupling_weighted_logarithmic_mean_phonon_energy_meV": 9.0, "coupling_weighted_root_mean_square_phonon_energy_meV": 11, "lambda_times_mean_square_phonon_energy_meV2": 42, "phonon_energy_below_which_half_of_lambda_lies_meV": 9.4, "highest_phonon_energy_meV": 20}, "measured": ["Measured on Ag3Sn (Pmmn): superconducting temperature 1.36 K."], "ground_state": {"method": "r²SCAN", "program": "dft", "energy_above_hull_meV_per_atom": 42, "magnetic_order": "none"}, "notes_on_the_results": {"notes": ["The values aren't for the structure given, but for the one to which it relaxes again in PBEsol without spin–orbit coupling, where its volume is 3.6% smaller.", "The density of states is averaged over much less than 0.1 eV, and a mean over that range differs from it.", "With an eighth of the points on the mesh for the Fermi surface, λ comes out within 1%. The full mesh's density of states is within 3% of the converged one. The phonons' own mesh wasn't refined. At q = (0.5, 0, 0.5) in the reciprocal axes of the cell that is given, where a distortion would double the primitive cell, the phonons are merely interpolated, so an instability there could be missed.", "The remaining notes are on the crystal's structure and ground state.", "Another structure of this formula, one built by analogy in space group Cmcm, lies 23 meV per atom below the crystal.", "Another structure of this formula, a measured one (COD 9011118) in space group Pmmn, lies 21 meV per atom below the crystal."]}, "run_times": {"this_property": ["PBEsol single point (4 atoms, 128 k-points): 2 s on 4 vCPUs (Intel Xeon).", "PBEsol relaxation (4 atoms, 600 k-points, 5 steps): 11 s on 4 vCPUs (Intel Xeon).", "PBEsol relaxation (4 atoms, 3,200 k-points, 6 steps): 6 s on 16 vCPUs (Intel Xeon).", "PBEsol+SOC DFPT electron–phonon coupling with its ground state, Boltzmann resistivity and Eliashberg equations (4 atoms, 432 k-points, 16-point q-mesh, 8,192-point fine k- and q-mesh): 2.3 h on 60 vCPUs (Intel Xeon).", "Together these used 136 vCPU-hours."]}}